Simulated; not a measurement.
{"material": "amorphous Co₅₀Fe₂₅Si₂₅", "nominal_atomic_percent": {"Co": 50.0, "Fe": 25.0, "Si": 25.0}, "how_its_cells_were_made": "The learned potential PET-OMat-S 1.0 cooled 4 melts of about 100 atoms (starting temperature 1700 to 1800 K) at 19 to 57 K/ps, with its pressure corrected to DFT's, to 45% of their starting temperature, and then to 300 K in a few ps. VASP, in r²SCAN at one k-point, with collinear spin from a ferromagnetic start, then relaxed each glass's atoms and volume at 0 K. So fast a quench leaves more disorder than a real glass has, and the composition may really crystallise or unmix.", "cell": "Number 1 of 4. One cell's values scatter about the glass's.", "atoms_in_the_cell": {"Co": 50, "Fe": 25, "Si": 25}, "structure": {"method": "A learned potential's quench, relaxed in r²SCAN by VASP.", "cubic_cell_side_angstrom": 10.408, "positions_angstrom": {"Co": [[1.02, 1.4, 5.88], [1.29, 9.67, 7.19], [5.06, 8.36, 8.05], [5.84, 4.02, 9.41], [8.42, 4.31, 8.57], [9.99, 9.78, 1.1], [9.52, 3.75, 3.69], [6.06, 4.89, 1.51], [7.37, 2.85, 0.37], [5.09, 2.87, 3.14], [9.22, 6.72, 8.62], [7.11, 8.06, 7.08], [6.29, 5.79, 5.87], [4.04, 6.32, 4.58], [4.96, 2.25, 7.45], [10.17, 9.98, 4.97], [7.21, 1.54, 6.32], [1.72, 9.76, 9.87], [6.84, 3.43, 4.9], [5.26, 10.06, 5.66], [8.11, 9.96, 8.36], [2.82, 2.53, 4.52], [10.36, 2.78, 7.81], [4.02, 8.63, 3.71], [9.05, 1.82, 2.02], [3.6, 4.66, 2.86], [2.42, 3.22, 7.03], [3.25, 0.78, 6.25], [2.13, 5.14, 8.64], [0.08, 8.5, 3.07], [5.98, 7.12, 3.11], [1.26, 7.1, 9.71], [1.11, 7.03, 7.28], [3.96, 6.43, 7.0], [10.32, 5.91, 5.18], [9.5, 8.33, 6.69], [3.87, 6.79, 1.85], [8.79, 3.98, 6.12], [10.19, 0.66, 9.22], [1.46, 4.44, 3.5], [5.84, 1.4, 9.6], [4.02, 6.41, 9.45], [2.26, 10.03, 2.09], [8.74, 4.56, 1.46], [8.06, 5.49, 4.06], [3.16, 8.45, 5.96], [10.32, 5.0, 10.04], [6.29, 0.8, 1.65], [3.66, 8.52, 0.03], [3.63, 2.5, 9.44]], "Fe": [[0.82, 1.59, 3.35], [8.56, 7.8, 4.35], [5.84, 7.11, 0.4], [3.79, 0.02, 8.48], [7.59, 8.83, 1.47], [4.23, 0.61, 3.24], [10.23, 6.08, 2.71], [3.84, 0.55, 0.55], [6.51, 9.34, 3.63], [1.51, 3.22, 9.91], [6.92, 1.2, 3.9], [6.26, 6.14, 8.31], [9.63, 7.28, 0.63], [2.12, 10.04, 4.47], [2.1, 7.06, 3.52], [4.38, 4.1, 5.56], [7.93, 2.06, 8.44], [2.19, 5.36, 5.77], [3.79, 4.61, 0.33], [9.14, 1.74, 4.83], [5.93, 9.53, 9.99], [7.83, 9.85, 5.61], [1.77, 5.53, 1.17], [9.57, 2.65, 10.2], [2.68, 2.62, 1.84]], "Si": [[6.62, 3.84, 7.17], [0.58, 3.5, 5.46], [10.22, 8.77, 8.91], [5.07, 9.11, 1.76], [7.87, 6.6, 2.08], [9.57, 0.58, 7.0], [1.54, 8.02, 1.31], [1.0, 1.18, 0.84], [4.18, 4.39, 7.98], [0.9, 8.05, 5.29], [7.36, 3.22, 2.69], [6.08, 0.11, 7.7], [8.41, 6.23, 6.5], [5.06, 1.88, 5.2], [1.79, 1.32, 8.23], [8.8, 10.21, 3.15], [0.39, 3.51, 1.71], [0.04, 5.03, 7.5], [5.74, 5.0, 3.77], [8.11, 0.54, 0.11], [5.07, 2.7, 0.93], [5.51, 7.85, 5.44], [7.71, 8.07, 9.53], [7.65, 5.55, 10.2], [2.74, 8.19, 8.32]]}}, "density": {"method": "The volume that VASP's r²SCAN gave after the learned potential's quench.", "known_error": "Against 31 measured amorphous metals it was 3% high on average, and its root-mean-square error in a change was 9%.", "g_per_cm3": 7.43}}